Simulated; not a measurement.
{"material": "RuGa on Ge(001)", "family": "metallic compounds on silicon and germanium", "design": {"semiconductor": "Ge", "face": "(001)", "contact": "RuGa"}, "name": "RuGa on Ge(001)", "semiconductor": "Ge", "semiconductor_face": "(001)", "contact": "RuGa", "contact_structure": "relaxed from COD 1523920", "contact_space_group": "Pm-3m", "spin": "none, so any magnetic order is left out", "terminating_element": null, "segregated_element": null, "method": "Periodic cells of alternating semiconductor and contact, each with two interfaces and its own orientation of the contact, which takes the strain. The learned potential PET-MAD chose each cell's endings and arrangement. Our DFT code then relaxed all but the semiconductor's middle in r²SCAN (PAW, 480 eV). A barrier joins r²SCAN's Fermi level to the bulk's HSE06 band edges through the electrostatic potential in that middle, with spin–orbit coupling in the valence edge. It and the interface energy are means of the cell's two interfaces. The interface energy is against the bulk semiconductor and the strained contact, whose strain energy is the learned potential's, at the chemical potentials given, which are in the middle of any range that is left free, and against the pure element for any added atoms. That with no reservoir has each cell at the potentials that favour it least, of those that the two crystals allow. A relaxation has settled once its forces are under 0.12 eV/Å and the next step promises under 0.03 eV, or once they are under 0.35 eV/Å and two steps have gained under 0.03 eV.", "check_against_measurements": {"summary": "This method failed its comparison with measurements on such contacts. Against published barriers of 12 compound contacts on Si and Ge, half of them sputtered nitrides and most with one reading, it was 0.30 eV off (root mean square). The difference between two contacts was 0.36 eV off, which is worse than the 0.26 eV of predicting none, and had the right sign in only 7 of 18 pairs that differ by 0.2 eV or more. Three of the nitrides, including the worst miss, had an amorphous layer at the interface, which the calculation lacks, but it fails without them too. SiGe and interface energies are unchecked. So these values are this method's, and aren't known to be a real contact's.", "properties": {}}, "known_limit": "In the comparison with measurements, six of the seven contacts on Ge whose electron barriers were calculated under 0.35 eV measure 0.49 to 0.60 eV. So a low calculated electron barrier on Ge, or a high one for holes, is probably not a real contact's.", "notes": ["every interface is clean and at 0 K; the search lets the outer 3 to 4 Å of each crystal mix, which for a reactive metal can take up most or all of the contact, as that may be only 11 Å thick", "the search is short and can miss the lowest arrangement, and the barriers have no image lowering or band bending", "the k-mesh is shifted to leave out the zone's centre, so states at a band's very edge aren't sampled; a negative barrier means that the Fermi level lies in the band, and its size is rough", "VASP supplied the band edges' small steps from the k-mesh to the true extrema, and the spin–orbit shift"], "caution": "Some of these results are doubtful; see the notes after them.", "electron_barrier_eV": 0.67, "hole_barrier_eV": -0.01, "hse06_band_gap_eV": 0.65, "interface_energy_J_per_m2": 0.79, "interface_energy_with_no_reservoir_J_per_m2": 0.96, "values_are": "means over the cells", "cells_without_a_result": 0, "barrier_standard_error_eV": 0.07, "barrier_standard_error_is": "from the 0.14 eV by which such a contact's cells usually scatter", "chemical_potentials_against_the_elements_eV": {"Ge": 0.0, "Ru": -0.32, "Ga": -0.32}, "cells": [{"contact_face": "(100)", "contact_strains_percent": [-0.2, -0.2], "area_angstrom2": 80.5, "formula": "Ga42Ge83Ru36", "electron_barrier_eV": 0.74, "hole_barrier_eV": -0.09, "interface_energy_J_per_m2": 0.88, "rough_electron_barriers_at_the_semiconductors_upper_and_lower_faces_from_the_field_in_its_middle_eV": [0.66, 0.81], "k_mesh": [4, 4, 1], "largest_force_eV_per_angstrom": 0.039, "relaxation_settled": true, "thickest_mixed_layer_angstrom": 0.1, "contact_atoms": 78, "contact_atoms_over_3.6_angstrom_from_the_semiconductors": 53, "structure_from_the_learned_potential": {"lattice_angstrom": [[4.013, 8.027, 0.0], [-8.027, 4.013, 0.0], [3.317, 3.059, 37.609]], "species": ["Ga", "Ga", "Ga", "Ga", "Ga", "Ga", "Ga", "Ga", "Ga", "Ru", "Ru", "Ru", "Ru", "Ru", "Ru", "Ru", "Ru", "Ru", "Ga", "Ga", "Ga", "Ga", "Ga", "Ga", "Ga", "Ga", "Ga", "Ge", "Ge", "Ge", "Ge", "Ge", "Ge", "Ge", "Ge", "Ge", "Ge", "Ge", "Ge", "Ge", "Ge", "Ge", "Ge", "Ge", "Ge", "Ge", "Ge", "Ge", "Ge", "Ge", "Ge", "Ge", "Ge", "Ge", "Ge", "Ge", "Ge", "Ge", "Ge", "Ge", "Ge", "Ge", "Ge", "Ge", "Ge", "Ge", "Ge", "Ge", "Ge", "Ge", "Ge", "Ge", "Ge", "Ge", "Ge", "Ge", "Ge", "Ge", "Ge", "Ge", "Ge", "Ge", "Ge", "Ge", "Ge", "Ge", "Ge", "Ge", "Ge", "Ge", "Ge", "Ge", "Ge", "Ge", "Ge", "Ge", "Ge", "Ge", "Ge", "Ge", "Ge", "Ge", "Ge", "Ge", "Ge", "Ge", "Ge", "Ga", "Ga", "Ge", "Ga", "Ga", "Ga", "Ge", "Ga", "Ge", "Ru", "Ru", "Ru", "Ru", "Ru", "Ru", "Ru", "Ru", "Ru", "Ga", "Ga", "Ga", "Ga", "Ga", "Ga", "Ga", "Ga", "Ga", "Ru", "Ru", "Ru", "Ru", "Ru", "Ru", "Ru", "Ru", "Ru", "Ga", "Ga", "Ga", "Ga", "Ga", "Ga", "Ga", "Ga", "Ga", "Ru", "Ru", "Ru", "Ru", "Ru", "Ru", "Ru", "Ru", "Ru"], "cartesian_positions_angstrom": [[-1.325, 10.04, -18.088], [-6.68, 6.017, -18.088], [0.009, 6.022, -18.077], [-2.682, 7.367, -18.068], [-5.324, 8.69, -18.064], [1.342, 8.679, -18.057], [-4.01, 11.387, -18.052], [-1.322, 3.368, -18.063], [-3.996, 4.673, -18.06], [-0.707, 8.018, -16.58], [0.725, 4.028, -16.582], [-6.01, 4.016, -16.532], [-0.696, 1.351, -16.53], [-3.297, 2.671, -16.538], [-4.636, 6.663, -16.538], [-3.37, 9.397, -16.532], [2.034, 6.667, -16.493], [-2.013, 5.378, -16.512], [-6.674, 6.025, -15.282], [-1.333, 10.036, -15.28], [0.004, 6.022, -15.207], [1.271, 8.671, -15.115], [-1.259, 3.382, -15.117], [-4.026, 11.442, -15.032], [-3.983, 4.621, -15.039], [-5.332, 8.652, -15.024], [-2.679, 7.404, -15.027], [-4.001, 8.031, -12.946], [0.898, 8.086, -12.713], [-0.879, 3.972, -12.718], [3.444, 7.944, -12.641], [-3.424, 4.11, -12.644], [0.009, 6.029, -11.531], [-3.989, 9.948, -11.388], [-4.018, 6.118, -11.386], [-3.884, 2.026, -11.385], [-0.11, 2.007, -11.385], [-1.949, 10.041, -10.023], [-6.061, 6.025, -10.022], [1.995, 5.89, -9.988], [-1.977, 6.165, -9.987], [-1.997, 2.014, -9.821], [-6.014, 4.02, -8.59], [1.998, 7.946, -8.54], [-1.985, 4.108, -8.539], [-1.964, 8.1, -8.509], [1.976, 3.955, -8.51], [-4.004, 12.01, -7.135], [-4.012, 4.052, -7.135], [-4.009, 8.03, -7.122], [-0.012, 4.018, -7.079], [0.023, 8.03, -7.08], [0.008, 10.062, -5.691], [-4.013, 6.034, -5.683], [-4.012, 10.027, -5.683], [-0.006, 1.986, -5.691], [0.001, 6.024, -5.664], [2.007, 6.02, -4.257], [-2.007, 2.007, -4.257], [-2.007, 6.02, -4.257], [-2.007, 10.033, -4.257], [-6.02, 6.02, -4.257], [2.007, 8.027, -2.838], [-2.007, 4.013, -2.838], [-2.007, 8.027, -2.838], [-6.02, 4.013, -2.838], [-6.02, 8.027, -2.838], [-4.013, 8.027, -1.419], [0.0, 0.0, -1.419], [0.0, 4.013, -1.419], [0.0, 8.027, -1.419], [-4.013, 4.013, -1.419], [-4.013, 10.033, 0.0], [0.0, 2.007, 0.0], [0.0, 6.02, 0.0], [0.0, 10.033, 0.0], [-4.013, 6.02, 0.0], [-2.007, 6.02, 1.419], [-2.007, 10.033, 1.419], [-6.02, 6.02, 1.419], [2.007, 6.02, 1.419], [-2.007, 2.007, 1.419], [-2.007, 8.027, 2.838], [-6.02, 4.013, 2.838], [-6.02, 8.027, 2.838], [2.007, 8.027, 2.838], [-2.007, 4.013, 2.838], [0.0, 4.013, 4.257], [0.0, 8.027, 4.257], [-4.013, 4.013, 4.257], [-4.013, 8.027, 4.257], [0.0, 0.0, 4.257], [0.04, 6.019, 5.824], [0.036, 10.0, 5.607], [-4.039, 6.047, 5.6], [-4.011, 10.046, 5.744], [-0.064, 2.002, 5.695], [-1.907, 10.004, 7.026], [-6.033, 5.955, 6.99], [-2.127, 6.076, 7.118], [-2.087, 2.058, 7.152], [2.106, 5.988, 7.407], [-5.402, 3.984, 8.281], [-2.86, 4.062, 8.405], [-2.16, 8.114, 8.548], [-5.902, 7.723, 8.64], [2.057, 8.243, 8.842], [0.615, 3.756, 10.584], [-3.381, 9.06, 10.594], [-0.778, 7.744, 10.583], [-2.047, 4.967, 10.629], [-6.017, 3.712, 10.621], [2.034, 6.252, 10.703], [-0.506, 1.046, 10.643], [-3.386, 2.562, 10.692], [-4.734, 6.5, 10.686], [1.319, 8.417, 11.686], [-0.059, 5.761, 11.946], [-4.012, 11.073, 12.025], [-2.718, 7.043, 12.043], [-1.337, 9.729, 12.037], [-1.308, 2.994, 12.061], [-6.671, 5.746, 12.058], [-5.351, 8.395, 12.178], [-4.054, 4.466, 12.145], [1.967, 6.444, 13.551], [-3.354, 2.379, 13.548], [-3.334, 9.071, 13.592], [0.644, 3.736, 13.592], [-2.004, 5.057, 13.587], [-0.668, 7.744, 13.553], [-6.046, 3.725, 13.603], [-0.686, 1.025, 13.584], [-4.697, 6.414, 13.676], [-1.344, 9.746, 15.064], [1.317, 8.418, 14.99], [-4.038, 11.081, 15.058], [-2.678, 7.075, 15.075], [-0.01, 5.745, 15.038], [-5.372, 8.424, 15.106], [-4.023, 4.39, 15.099], [-1.356, 3.053, 15.069], [-6.71, 5.736, 15.085], [-6.041, 3.723, 16.565], [-3.357, 2.386, 16.562], [-0.692, 1.048, 16.559], [-3.356, 9.082, 16.566], [-0.677, 7.741, 16.558], [1.985, 6.419, 16.559], [-4.696, 6.41, 16.576], [-2.012, 5.066, 16.563], [0.644, 3.732, 16.566], [-1.35, 9.747, 18.062], [1.318, 8.414, 18.043], [-4.029, 11.089, 18.056], [-2.69, 7.074, 18.066], [-0.01, 5.737, 18.057], [-5.375, 8.415, 18.071], [-4.033, 4.402, 18.068], [-1.354, 3.059, 18.059], [-6.703, 5.736, 18.073]]}, "structure_relaxed_in_r2scan": {"lattice_angstrom": [[4.013, 8.027, 0.0], [-8.027, 4.013, 0.0], [3.334, 3.038, 37.617]], "species": ["Ga", "Ga", "Ga", "Ga", "Ga", "Ga", "Ga", "Ga", "Ga", "Ru", "Ru", "Ru", "Ru", "Ru", "Ru", "Ru", "Ru", "Ru", "Ga", "Ga", "Ga", "Ga", "Ga", "Ga", "Ga", "Ga", "Ga", "Ge", "Ge", "Ge", "Ge", "Ge", "Ge", "Ge", "Ge", "Ge", "Ge", "Ge", "Ge", "Ge", "Ge", "Ge", "Ge", "Ge", "Ge", "Ge", "Ge", "Ge", "Ge", "Ge", "Ge", "Ge", "Ge", "Ge", "Ge", "Ge", "Ge", "Ge", "Ge", "Ge", "Ge", "Ge", "Ge", "Ge", "Ge", "Ge", "Ge", "Ge", "Ge", "Ge", "Ge", "Ge", "Ge", "Ge", "Ge", "Ge", "Ge", "Ge", "Ge", "Ge", "Ge", "Ge", "Ge", "Ge", "Ge", "Ge", "Ge", "Ge", "Ge", "Ge", "Ge", "Ge", "Ge", "Ge", "Ge", "Ge", "Ge", "Ge", "Ge", "Ge", "Ge", "Ge", "Ge", "Ge", "Ge", "Ge", "Ge", "Ga", "Ga", "Ge", "Ga", "Ga", "Ga", "Ge", "Ga", "Ge", "Ru", "Ru", "Ru", "Ru", "Ru", "Ru", "Ru", "Ru", "Ru", "Ga", "Ga", "Ga", "Ga", "Ga", "Ga", "Ga", "Ga", "Ga", "Ru", "Ru", "Ru", "Ru", "Ru", "Ru", "Ru", "Ru", "Ru", "Ga", "Ga", "Ga", "Ga", "Ga", "Ga", "Ga", "Ga", "Ga", "Ru", "Ru", "Ru", "Ru", "Ru", "Ru", "Ru", "Ru", "Ru"], "cartesian_positions_angstrom": [[-1.329, 10.058, -18.043], [-6.681, 6.003, -18.042], [0.009, 6.024, -18.065], [-2.712, 7.373, -18.031], [-5.299, 8.694, -18.031], [1.341, 8.669, -18.035], [-4.014, 11.393, -18.009], [-1.326, 3.383, -18.037], [-3.999, 4.668, -18.013], [-0.72, 8.019, -16.613], [0.735, 4.032, -16.618], [-6.013, 4.019, -16.496], [-0.727, 1.36, -16.509], [-3.271, 2.665, -16.52], [-4.63, 6.651, -16.476], [-3.379, 9.409, -16.473], [2.029, 6.67, -16.477], [-2.014, 5.383, -16.49], [-6.705, 6.036, -15.244], [-1.304, 10.033, -15.243], [0.006, 6.024, -15.206], [1.24, 8.655, -15.052], [-1.23, 3.399, -15.053], [-4.047, 11.466, -14.974], [-3.96, 4.593, -14.974], [-5.354, 8.663, -14.974], [-2.654, 7.4, -14.972], [-4.003, 8.028, -12.93], [0.911, 8.093, -12.673], [-0.905, 3.958, -12.672], [3.45, 7.937, -12.583], [-3.44, 4.112, -12.582], [0.003, 6.026, -11.523], [-3.976, 9.944, -11.349], [-4.043, 6.117, -11.347], [-3.912, 2.014, -11.363], [-0.095, 2.007, -11.362], [-1.95, 10.029, -9.973], [-6.07, 6.032, -9.973], [1.985, 5.891, -9.983], [-1.979, 6.158, -9.982], [-2.004, 2.01, -9.824], [-6.018, 4.017, -8.564], [1.992, 7.947, -8.542], [-1.988, 4.1, -8.542], [-1.971, 8.077, -8.488], [1.977, 3.971, -8.488], [-4.013, 12.01, -7.13], [-4.01, 4.048, -7.129], [-4.011, 8.03, -7.107], [-0.018, 4.021, -7.076], [0.022, 8.023, -7.075], [0.01, 10.055, -5.691], [-4.013, 6.029, -5.679], [-4.013, 10.029, -5.679], [-0.01, 1.988, -5.692], [0.0, 6.022, -5.661], [2.007, 6.02, -4.257], [-2.007, 2.007, -4.257], [-2.007, 6.02, -4.257], [-2.007, 10.033, -4.257], [-6.02, 6.02, -4.257], [2.007, 8.027, -2.838], [-2.007, 4.013, -2.838], [-2.007, 8.027, -2.838], [-6.02, 4.013, -2.838], [-6.02, 8.027, -2.838], [-4.013, 8.027, -1.419], [0.0, 0.0, -1.419], [0.0, 4.013, -1.419], [0.0, 8.027, -1.419], [-4.013, 4.013, -1.419], [-4.013, 10.033, 0.0], [0.0, 2.007, 0.0], [0.0, 6.02, 0.0], [0.0, 10.033, 0.0], [-4.013, 6.02, 0.0], [-2.007, 6.02, 1.419], [-2.007, 10.033, 1.419], [-6.02, 6.02, 1.419], [2.007, 6.02, 1.419], [-2.007, 2.007, 1.419], [-2.007, 8.027, 2.838], [-6.02, 4.013, 2.838], [-6.02, 8.027, 2.838], [2.007, 8.027, 2.838], [-2.007, 4.013, 2.838], [0.0, 4.013, 4.257], [0.0, 8.027, 4.257], [-4.013, 4.013, 4.257], [-4.013, 8.027, 4.257], [0.0, 0.0, 4.257], [0.035, 6.026, 5.805], [0.04, 10.004, 5.593], [-4.052, 6.044, 5.588], [-4.017, 10.052, 5.727], [-0.067, 1.998, 5.692], [-1.911, 10.031, 6.985], [-6.032, 5.959, 6.989], [-2.129, 6.117, 7.068], [-2.096, 2.094, 7.146], [2.101, 6.013, 7.379], [-5.381, 3.986, 8.272], [-2.835, 4.112, 8.365], [-2.172, 8.135, 8.491], [-5.949, 7.759, 8.61], [2.054, 8.269, 8.819], [0.611, 3.738, 10.579], [-3.362, 9.041, 10.565], [-0.813, 7.713, 10.518], [-2.063, 4.929, 10.629], [-5.978, 3.693, 10.604], [2.056, 6.167, 10.659], [-0.442, 1.032, 10.555], [-3.399, 2.578, 10.698], [-4.721, 6.51, 10.696], [1.336, 8.383, 11.474], [-0.049, 5.739, 11.939], [-4.004, 11.056, 11.996], [-2.7, 7.017, 12.015], [-1.322, 9.695, 12.043], [-1.31, 2.95, 12.082], [-6.654, 5.733, 12.006], [-5.336, 8.409, 12.242], [-4.045, 4.434, 12.236], [1.966, 6.468, 13.528], [-3.344, 2.35, 13.555], [-3.304, 9.059, 13.591], [0.648, 3.714, 13.576], [-1.975, 5.039, 13.586], [-0.644, 7.723, 13.529], [-6.06, 3.693, 13.593], [-0.67, 0.981, 13.55], [-4.689, 6.41, 13.675], [-1.326, 9.717, 15.081], [1.33, 8.413, 15.02], [-4.038, 11.063, 15.071], [-2.651, 7.059, 15.084], [0.014, 5.739, 15.049], [-5.367, 8.414, 15.123], [-4.013, 4.377, 15.121], [-1.338, 3.021, 15.07], [-6.711, 5.712, 15.082], [-6.024, 3.698, 16.581], [-3.35, 2.386, 16.59], [-0.676, 1.031, 16.584], [-3.348, 9.06, 16.586], [-0.669, 7.72, 16.584], [1.996, 6.399, 16.588], [-4.684, 6.401, 16.589], [-1.989, 5.041, 16.576], [0.659, 3.716, 16.587], [-1.341, 9.724, 18.096], [1.32, 8.401, 18.071], [-4.015, 11.068, 18.074], [-2.675, 7.054, 18.09], [0.002, 5.722, 18.086], [-5.361, 8.398, 18.105], [-4.012, 4.392, 18.094], [-1.341, 3.039, 18.082], [-6.681, 5.712, 18.08]]}}, {"contact_face": "(110)", "contact_strains_percent": [0.4, -5.3], "area_angstrom2": 96.6, "formula": "Ga57Ge88Ru58", "electron_barrier_eV": 0.64, "hole_barrier_eV": 0.01, "interface_energy_J_per_m2": 0.57, "rough_electron_barriers_at_the_semiconductors_upper_and_lower_faces_from_the_field_in_its_middle_eV": [0.79, 0.49], "depth_of_the_deepest_atom_whose_bonding_differs_from_the_bulks_angstrom": 4.7, "k_mesh": [4, 2, 1], "largest_force_eV_per_angstrom": 0.115, "relaxation_settled": true, "thickest_mixed_layer_angstrom": 1.0, "contact_atoms": 115, "contact_atoms_over_3.6_angstrom_from_the_semiconductors": 80, "structure_from_the_learned_potential": {"lattice_angstrom": [[8.027, 0.0, 0.0], [0.0, 12.04, 0.0], [-2.01, 0.5, 36.277]], "species": ["Ga", "Ga", "Ga", "Ga", "Ru", "Ru", "Ga", "Ga", "Ga", "Ga", "Ru", "Ru", "Ru", "Ru", "Ru", "Ru", "Ga", "Ga", "Ga", "Ga", "Ru", "Ga", "Ga", "Ga", "Ga", "Ru", "Ru", "Ru", "Ru", "Ru", "Ru", "Ru", "Ge", "Ge", "Ge", "Ge", "Ge", "Ge", "Ge", "Ge", "Ru", "Ru", "Ge", "Ge", "Ge", "Ge", "Ge", "Ge", "Ge", "Ge", "Ge", "Ge", "Ge", "Ge", "Ge", "Ge", "Ge", "Ge", "Ge", "Ge", "Ge", "Ge", "Ge", "Ge", "Ge", "Ge", "Ge", "Ge", "Ge", "Ge", "Ge", "Ge", "Ge", "Ge", "Ge", "Ge", "Ge", "Ge", "Ge", "Ge", "Ge", "Ge", "Ge", "Ge", "Ge", "Ge", "Ge", "Ge", "Ge", "Ge", "Ge", "Ge", "Ge", "Ge", "Ge", "Ge", "Ge", "Ge", "Ge", "Ge", "Ge", "Ge", "Ge", "Ge", "Ge", "Ge", "Ge", "Ge", "Ge", "Ge", "Ge", "Ge", "Ge", "Ge", "Ge", "Ge", "Ge", "Ge", "Ge", "Ge", "Ge", "Ga", "Ge", "Ru", "Ru", "Ru", "Ru", "Ru", "Ru", "Ru", "Ga", "Ga", "Ru", "Ga", "Ga", "Ga", "Ga", "Ga", "Ga", "Ru", "Ru", "Ru", "Ru", "Ga", "Ga", "Ru", "Ru", "Ru", "Ru", "Ga", "Ga", "Ga", "Ga", "Ga", "Ga", "Ru", "Ga", "Ru", "Ga", "Ru", "Ga", "Ru", "Ga", "Ru", "Ga", "Ru", "Ga", "Ru", "Ga", "Ru", "Ga", "Ru", "Ga", "Ru", "Ga", "Ru", "Ga", "Ru", "Ga", "Ru", "Ga", "Ru", "Ga", "Ru", "Ga", "Ru", "Ga", "Ru", "Ga", "Ru", "Ga", "Ru", "Ga", "Ru", "Ga", "Ru", "Ga", "Ru", "Ga", "Ru", "Ga", "Ru", "Ga"], "cartesian_positions_angstrom": [[2.007, 1.506, -13.182], [2.007, 10.524, -13.191], [6.022, 1.517, -13.231], [6.019, 10.513, -13.236], [8.048, 0.004, -13.198], [3.993, 12.027, -13.196], [2.003, 4.519, -13.141], [2.011, 7.516, -13.147], [6.023, 4.524, -13.176], [6.018, 7.512, -13.182], [8.038, 3.015, -13.15], [4.0, 3.026, -13.168], [8.042, 9.007, -13.177], [4.002, 9.018, -13.157], [4.009, 6.014, -13.127], [8.032, 6.02, -13.128], [8.005, 10.522, -11.174], [4.04, 1.512, -11.168], [8.065, 1.503, -11.086], [3.979, 10.531, -11.09], [2.008, -0.002, -10.726], [8.041, 4.536, -11.046], [4.004, 7.504, -11.049], [4.005, 4.524, -11.036], [8.041, 7.51, -11.04], [6.023, -0.002, -11.039], [2.003, 9.029, -10.733], [2.016, 3.009, -10.73], [6.03, 3.045, -10.885], [6.019, 8.991, -10.895], [2.011, 6.019, -10.64], [6.022, 6.02, -10.689], [1.298, 10.479, -8.902], [2.696, 1.554, -8.9], [5.796, 10.542, -9.061], [6.222, 1.484, -9.056], [1.993, 7.57, -8.702], [2.022, 4.469, -8.7], [5.973, 4.444, -8.779], [6.064, 7.6, -8.782], [3.554, 10.526, -8.054], [8.467, 1.513, -8.048], [-0.523, 11.359, -7.496], [4.51, 0.68, -7.488], [4.043, 7.953, -7.32], [7.996, 4.089, -7.317], [4.022, 4.234, -7.179], [-0.008, 7.812, -7.182], [1.986, 12.028, -6.699], [4.044, 2.236, -5.674], [4.015, 6.12, -5.664], [4.009, 9.914, -5.744], [0.002, 2.126, -5.735], [-0.002, 5.929, -5.665], [-0.031, 9.814, -5.674], [6.02, 10.033, -4.257], [6.02, 2.007, -4.257], [6.02, 6.02, -4.257], [2.007, 10.033, -4.257], [2.007, 2.007, -4.257], [2.007, 6.02, -4.257], [6.02, 12.04, -2.838], [6.02, 4.013, -2.838], [6.02, 8.027, -2.838], [2.007, 12.04, -2.838], [2.007, 4.013, -2.838], [2.007, 8.027, -2.838], [0.0, 8.027, -1.419], [0.0, 0.0, -1.419], [0.0, 4.013, -1.419], [4.013, 8.027, -1.419], [4.013, 0.0, -1.419], [4.013, 4.013, -1.419], [0.0, 10.033, 0.0], [0.0, 2.007, 0.0], [0.0, 6.02, 0.0], [4.013, 10.033, 0.0], [4.013, 2.007, 0.0], [4.013, 6.02, 0.0], [2.007, 6.02, 1.419], [2.007, 10.033, 1.419], [2.007, 2.007, 1.419], [6.02, 6.02, 1.419], [6.02, 10.033, 1.419], [6.02, 2.007, 1.419], [2.007, 8.027, 2.838], [2.007, 12.04, 2.838], [2.007, 4.013, 2.838], [6.02, 8.027, 2.838], [6.02, 12.04, 2.838], [6.02, 4.013, 2.838], [4.013, 4.013, 4.257], [4.013, 8.027, 4.257], [4.013, 0.0, 4.257], [8.027, 4.013, 4.257], [8.027, 8.027, 4.257], [8.027, 0.0, 4.257], [4.01, 6.026, 5.636], [4.011, 10.025, 5.636], [4.014, 2.007, 5.802], [8.023, 6.027, 5.634], [8.024, 10.025, 5.634], [8.027, 2.007, 5.788], [6.017, 9.992, 7.023], [2.002, 9.992, 7.022], [2.001, 6.051, 7.022], [6.016, 6.05, 7.022], [1.995, 2.004, 7.332], [6.032, 2.003, 7.333], [6.014, 8.02, 8.459], [2.001, 8.021, 8.459], [2.003, 11.831, 8.613], [2.004, 4.213, 8.617], [6.016, 4.212, 8.617], [6.015, 11.831, 8.614], [8.02, 8.022, 9.941], [4.006, 8.022, 9.942], [8.021, 4.789, 10.046], [-0.006, 11.257, 10.045], [4.007, 4.81, 10.057], [4.007, 11.235, 10.057], [8.014, 2.002, 10.332], [4.01, 2.001, 10.309], [8.018, 6.492, 11.897], [8.018, 9.551, 11.896], [4.005, 6.495, 11.906], [4.005, 9.547, 11.905], [4.006, 3.517, 12.213], [4.005, 0.485, 12.214], [8.02, 3.529, 12.235], [6.015, 8.02, 12.221], [1.996, 8.021, 12.22], [8.02, 0.474, 12.235], [6.01, 5.02, 12.308], [6.01, 11.023, 12.306], [2.001, 5.02, 12.308], [2.002, 11.021, 12.306], [1.994, 2.002, 12.375], [6.018, 2.001, 12.378], [6.015, 6.53, 14.351], [2.001, 9.512, 14.348], [6.015, 9.512, 14.348], [2.001, 6.53, 14.35], [8.021, 8.02, 14.337], [4.008, 8.02, 14.342], [2.006, 3.513, 14.458], [2.006, 0.488, 14.456], [6.011, 3.513, 14.458], [6.01, 0.489, 14.457], [8.021, 5.021, 14.43], [8.021, 11.021, 14.426], [4.008, 11.014, 14.436], [4.008, 5.027, 14.44], [4.008, 2.001, 14.48], [8.021, 2.001, 14.482], [4.007, 0.491, 16.616], [6.014, 11.016, 16.586], [8.021, 0.491, 16.613], [2.001, 11.016, 16.587], [4.008, 3.512, 16.62], [6.015, 2.003, 16.614], [8.021, 3.513, 16.617], [2.001, 2.002, 16.613], [4.008, 6.525, 16.555], [6.015, 5.026, 16.592], [8.021, 6.522, 16.552], [2.002, 5.026, 16.593], [4.008, 9.516, 16.549], [6.016, 8.019, 16.561], [8.021, 9.518, 16.545], [2.0, 8.019, 16.56], [2.001, 0.492, 18.764], [4.008, 11.016, 18.752], [6.015, 0.491, 18.764], [8.022, 11.016, 18.752], [2.001, 3.512, 18.772], [4.009, 2.004, 18.772], [6.015, 3.514, 18.773], [8.021, 2.005, 18.772], [2.001, 6.521, 18.754], [4.008, 5.026, 18.762], [6.016, 6.52, 18.753], [8.022, 5.026, 18.765], [2.001, 9.518, 18.739], [4.009, 8.017, 18.744], [6.015, 9.52, 18.738], [8.021, 8.017, 18.744], [8.022, 0.494, 20.915], [2.001, 11.017, 20.913], [4.009, 0.493, 20.924], [6.018, 11.02, 20.915], [8.021, 3.514, 20.937], [2.0, 2.005, 20.926], [4.006, 3.514, 20.937], [6.016, 2.01, 20.922], [8.022, 6.518, 20.953], [2.0, 5.023, 20.93], [4.009, 6.517, 20.949], [6.016, 5.019, 20.939], [8.023, 9.517, 20.919], [2.002, 8.017, 20.93], [4.011, 9.517, 20.922], [6.017, 8.013, 20.919]]}, "structure_relaxed_in_r2scan": {"lattice_angstrom": [[8.027, 0.0, 0.0], [0.0, 12.04, 0.0], [-2.012, 0.497, 36.273]], "species": ["Ga", "Ga", "Ga", "Ga", "Ru", "Ru", "Ga", "Ga", "Ga", "Ga", "Ru", "Ru", "Ru", "Ru", "Ru", "Ru", "Ga", "Ga", "Ga", "Ga", "Ru", "Ga", "Ga", "Ga", "Ga", "Ru", "Ru", "Ru", "Ru", "Ru", "Ru", "Ru", "Ge", "Ge", "Ge", "Ge", "Ge", "Ge", "Ge", "Ge", "Ru", "Ru", "Ge", "Ge", "Ge", "Ge", "Ge", "Ge", "Ge", "Ge", "Ge", "Ge", "Ge", "Ge", "Ge", "Ge", "Ge", "Ge", "Ge", "Ge", "Ge", "Ge", "Ge", "Ge", "Ge", "Ge", "Ge", "Ge", "Ge", "Ge", "Ge", "Ge", "Ge", "Ge", "Ge", "Ge", "Ge", "Ge", "Ge", "Ge", "Ge", "Ge", "Ge", "Ge", "Ge", "Ge", "Ge", "Ge", "Ge", "Ge", "Ge", "Ge", "Ge", "Ge", "Ge", "Ge", "Ge", "Ge", "Ge", "Ge", "Ge", "Ge", "Ge", "Ge", "Ge", "Ge", "Ge", "Ge", "Ge", "Ge", "Ge", "Ge", "Ge", "Ge", "Ge", "Ge", "Ge", "Ge", "Ge", "Ge", "Ge", "Ga", "Ge", "Ru", "Ru", "Ru", "Ru", "Ru", "Ru", "Ru", "Ga", "Ga", "Ru", "Ga", "Ga", "Ga", "Ga", "Ga", "Ga", "Ru", "Ru", "Ru", "Ru", "Ga", "Ga", "Ru", "Ru", "Ru", "Ru", "Ga", "Ga", "Ga", "Ga", "Ga", "Ga", "Ru", "Ga", "Ru", "Ga", "Ru", "Ga", "Ru", "Ga", "Ru", "Ga", "Ru", "Ga", "Ru", "Ga", "Ru", "Ga", "Ru", "Ga", "Ru", "Ga", "Ru", "Ga", "Ru", "Ga", "Ru", "Ga", "Ru", "Ga", "Ru", "Ga", "Ru", "Ga", "Ru", "Ga", "Ru", "Ga", "Ru", "Ga", "Ru", "Ga", "Ru", "Ga", "Ru", "Ga", "Ru", "Ga", "Ru", "Ga"], "cartesian_positions_angstrom": [[2.01, 1.508, -13.186], [2.005, 10.522, -13.192], [6.017, 1.52, -13.229], [6.025, 10.511, -13.23], [8.051, 0.009, -13.22], [3.991, 12.02, -13.221], [1.999, 4.516, -13.13], [2.016, 7.523, -13.136], [6.026, 4.528, -13.168], [6.016, 7.51, -13.174], [8.037, 3.013, -13.174], [3.996, 3.035, -13.191], [8.045, 8.999, -13.198], [4.004, 9.022, -13.182], [4.003, 6.014, -13.146], [8.039, 6.023, -13.147], [8.006, 10.515, -11.192], [4.034, 1.519, -11.188], [8.061, 1.501, -11.096], [3.98, 10.525, -11.098], [2.01, -0.006, -10.799], [8.044, 4.538, -11.069], [3.997, 7.501, -11.073], [3.999, 4.526, -11.055], [8.043, 7.505, -11.058], [6.018, -0.003, -11.061], [2.002, 9.029, -10.762], [2.009, 3.005, -10.76], [6.025, 3.053, -10.91], [6.02, 8.979, -10.915], [2.009, 6.016, -10.623], [6.018, 6.016, -10.68], [1.382, 10.502, -8.931], [2.623, 1.531, -8.93], [5.829, 10.552, -9.077], [6.202, 1.48, -9.074], [2.001, 7.59, -8.712], [2.011, 4.444, -8.709], [5.952, 4.431, -8.794], [6.086, 7.605, -8.797], [3.605, 10.449, -8.045], [8.427, 1.588, -8.041], [-0.462, 11.38, -7.541], [4.466, 0.656, -7.537], [4.065, 7.93, -7.344], [7.974, 4.11, -7.342], [4.006, 4.203, -7.194], [0.006, 7.834, -7.196], [2.0, 12.032, -6.676], [4.035, 2.208, -5.682], [4.011, 6.106, -5.667], [4.012, 9.909, -5.723], [0.001, 2.131, -5.722], [0.002, 5.935, -5.666], [-0.023, 9.83, -5.683], [6.02, 10.033, -4.257], [6.02, 2.007, -4.257], [6.02, 6.02, -4.257], [2.007, 10.033, -4.257], [2.007, 2.007, -4.257], [2.007, 6.02, -4.257], [6.02, 12.04, -2.838], [6.02, 4.013, -2.838], [6.02, 8.027, -2.838], [2.007, 12.04, -2.838], [2.007, 4.013, -2.838], [2.007, 8.027, -2.838], [0.0, 8.027, -1.419], [0.0, 0.0, -1.419], [0.0, 4.013, -1.419], [4.013, 8.027, -1.419], [4.013, 0.0, -1.419], [4.013, 4.013, -1.419], [0.0, 10.033, 0.0], [0.0, 2.007, 0.0], [0.0, 6.02, 0.0], [4.013, 10.033, 0.0], [4.013, 2.007, 0.0], [4.013, 6.02, 0.0], [2.007, 6.02, 1.419], [2.007, 10.033, 1.419], [2.007, 2.007, 1.419], [6.02, 6.02, 1.419], [6.02, 10.033, 1.419], [6.02, 2.007, 1.419], [2.007, 8.027, 2.838], [2.007, 12.04, 2.838], [2.007, 4.013, 2.838], [6.02, 8.027, 2.838], [6.02, 12.04, 2.838], [6.02, 4.013, 2.838], [4.013, 4.013, 4.257], [4.013, 8.027, 4.257], [4.013, 0.0, 4.257], [8.027, 4.013, 4.257], [8.027, 8.027, 4.257], [8.027, 0.0, 4.257], [4.011, 6.026, 5.637], [4.012, 10.027, 5.637], [4.012, 2.006, 5.762], [8.025, 6.024, 5.639], [8.026, 10.028, 5.639], [8.026, 2.007, 5.76], [6.018, 10.003, 7.029], [2.006, 10.004, 7.03], [2.006, 6.046, 7.03], [6.017, 6.045, 7.03], [2.006, 2.004, 7.26], [6.017, 2.004, 7.259], [6.018, 8.024, 8.475], [2.005, 8.025, 8.477], [2.015, 11.881, 8.591], [2.013, 4.168, 8.59], [6.004, 4.167, 8.592], [6.009, 11.88, 8.59], [8.025, 8.024, 9.942], [4.012, 8.02, 9.949], [8.022, 4.688, 10.033], [-0.002, 11.358, 10.033], [4.006, 4.749, 10.075], [4.012, 11.296, 10.072], [8.019, 2.01, 10.429], [4.006, 2.001, 10.341], [8.024, 6.463, 11.85], [8.019, 9.585, 11.85], [4.007, 6.484, 11.879], [4.009, 9.56, 11.878], [4.011, 3.522, 12.269], [4.006, 0.474, 12.27], [8.019, 3.559, 12.318], [6.027, 8.017, 12.239], [1.99, 8.021, 12.239], [8.023, 0.452, 12.31], [6.007, 5.036, 12.324], [6.008, 11.014, 12.321], [2.01, 5.03, 12.323], [2.008, 11.01, 12.32], [1.997, 2.007, 12.436], [6.019, 2.002, 12.439], [6.012, 6.532, 14.365], [2.002, 9.511, 14.359], [6.014, 9.51, 14.358], [2.004, 6.532, 14.364], [8.021, 8.018, 14.318], [4.007, 8.021, 14.338], [2.004, 3.522, 14.508], [2.006, 0.484, 14.504], [6.01, 3.522, 14.508], [6.01, 0.483, 14.505], [8.021, 5.035, 14.456], [8.022, 11.012, 14.448], [4.008, 11.013, 14.455], [4.008, 5.029, 14.456], [4.008, 2.005, 14.498], [8.021, 2.003, 14.495], [4.009, 0.493, 16.641], [6.013, 11.006, 16.611], [8.021, 0.491, 16.631], [2.003, 11.01, 16.612], [4.009, 3.511, 16.644], [6.015, 2.003, 16.64], [8.021, 3.512, 16.634], [2.001, 2.004, 16.639], [4.008, 6.528, 16.552], [6.013, 5.035, 16.618], [8.021, 6.524, 16.546], [2.003, 5.034, 16.619], [4.005, 9.515, 16.545], [6.015, 8.02, 16.572], [8.023, 9.515, 16.533], [2.0, 8.017, 16.572], [2.001, 0.492, 18.774], [4.007, 11.012, 18.759], [6.017, 0.489, 18.774], [8.023, 11.005, 18.745], [2.001, 3.514, 18.778], [4.01, 2.004, 18.784], [6.017, 3.519, 18.777], [8.021, 2.007, 18.77], [2.0, 6.526, 18.756], [4.007, 5.035, 18.765], [6.017, 6.523, 18.755], [8.023, 5.035, 18.766], [2.003, 9.513, 18.742], [4.009, 8.014, 18.748], [6.013, 9.517, 18.741], [8.02, 8.018, 18.748], [8.021, 0.492, 20.902], [2.002, 11.012, 20.901], [4.009, 0.491, 20.924], [6.016, 11.016, 20.908], [8.021, 3.513, 20.928], [2.003, 2.006, 20.921], [4.007, 3.515, 20.928], [6.013, 2.01, 20.915], [8.021, 6.517, 20.964], [2.001, 5.026, 20.918], [4.009, 6.516, 20.958], [6.016, 5.022, 20.928], [8.022, 9.517, 20.919], [2.002, 8.016, 20.919], [4.01, 9.518, 20.92], [6.014, 8.012, 20.907]]}}, {"contact_face": "(110)", "contact_strains_percent": [0.4, -5.3], "area_angstrom2": 48.3, "formula": "Ga28Ge54Ru20", "electron_barrier_eV": 0.78, "hole_barrier_eV": -0.12, "interface_energy_J_per_m2": 0.75, "k_mesh": [6, 4, 1], "largest_force_eV_per_angstrom": 0.089, "relaxation_settled": true, "thickest_mixed_layer_angstrom": 0.0, "contact_atoms": 48, "contact_atoms_over_3.6_angstrom_from_the_semiconductors": 40, "structure_from_the_learned_potential": {"lattice_angstrom": [[4.013, 4.013, 0.0], [-8.027, 4.013, 0.0], [-0.018, -2.025, 41.149]], "species": ["Ga", "Ga", "Ga", "Ga", "Ru", "Ru", "Ru", "Ru", "Ga", "Ga", "Ga", "Ga", "Ge", "Ge", "Ge", "Ge", "Ge", "Ge", "Ge", "Ge", "Ge", "Ge", "Ge", "Ge", "Ge", "Ge", "Ge", "Ge", "Ge", "Ge", "Ge", "Ge", "Ge", "Ge", "Ge", "Ge", "Ge", "Ge", "Ge", "Ge", "Ge", "Ge", "Ge", "Ge", "Ge", "Ge", "Ge", "Ge", "Ge", "Ge", "Ge", "Ge", "Ge", "Ge", "Ge", "Ge", "Ge", "Ge", "Ge", "Ge", "Ge", "Ge", "Ge", "Ge", "Ge", "Ge", "Ga", "Ga", "Ga", "Ga", "Ru", "Ru", "Ru", "Ru", "Ga", "Ga", "Ga", "Ga", "Ru", "Ga", "Ru", "Ga", "Ru", "Ga", "Ru", "Ga", "Ru", "Ga", "Ru", "Ga", "Ru", "Ga", "Ru", "Ga", "Ru", "Ga", "Ru", "Ga", "Ru", "Ga", "Ru", "Ga"], "cartesian_positions_angstrom": [[0.013, 6.024, -15.631], [3.005, 3.043, -15.544], [-6.993, 4.992, -15.54], [-1.994, 4.017, -15.475], [0.488, 3.467, -15.452], [-4.473, 4.569, -15.447], [-2.442, 6.544, -15.416], [-1.542, 1.49, -15.413], [-3.704, 5.818, -13.465], [-0.289, 2.226, -13.464], [1.094, 4.742, -13.449], [-5.082, 3.286, -13.45], [0.007, 6.022, -11.557], [-4.021, 6.738, -11.246], [0.023, 1.31, -11.243], [-1.961, 6.031, -10.012], [-2.039, 2.012, -10.013], [2.015, 2.012, -9.95], [-2.0, 4.021, -8.56], [-5.904, 4.009, -8.526], [1.906, 4.032, -8.528], [4.019, 4.018, -7.18], [-3.961, 4.022, -7.072], [-0.04, 4.011, -7.074], [-4.006, 6.052, -5.69], [-0.004, 1.983, -5.69], [0.001, 6.023, -5.666], [-2.007, 2.007, -4.257], [-2.007, 6.02, -4.257], [-6.02, 6.02, -4.257], [-2.007, 4.013, -2.838], [-6.02, 4.013, -2.838], [2.007, 4.013, -2.838], [0.0, 0.0, -1.419], [0.0, 4.013, -1.419], [-4.013, 4.013, -1.419], [0.0, 2.007, 0.0], [0.0, 6.02, 0.0], [-4.013, 6.02, 0.0], [-2.007, 6.02, 1.419], [2.007, 2.007, 1.419], [-2.007, 2.007, 1.419], [-6.02, 4.013, 2.838], [2.007, 4.013, 2.838], [-2.007, 4.013, 2.838], [0.0, 4.013, 4.257], [-4.013, 4.013, 4.257], [-8.027, 4.013, 4.257], [-0.01, 6.029, 5.676], [-4.017, 6.02, 5.695], [0.003, 1.996, 5.676], [-2.011, 2.002, 7.081], [-2.003, 6.045, 7.122], [-6.033, 5.987, 7.121], [-1.964, 4.01, 8.496], [1.949, 4.007, 8.495], [-6.026, 4.009, 8.611], [3.893, 4.016, 9.95], [-3.909, 3.995, 9.954], [-0.008, 4.006, 9.989], [-4.021, 6.012, 11.376], [-0.052, 1.993, 11.435], [-3.982, 2.003, 11.44], [-6.018, 5.308, 12.665], [-2.03, 6.724, 12.67], [-2.015, 1.997, 12.983], [-0.942, 0.717, 14.875], [-3.095, 3.276, 14.874], [1.691, 2.21, 14.887], [-1.717, 5.804, 14.889], [0.44, 1.478, 16.839], [-4.473, 2.52, 16.842], [2.471, 3.455, 16.878], [-2.491, 4.556, 16.875], [-0.011, 4.005, 16.901], [-3.038, 7.044, 16.967], [-5.01, 4.98, 16.965], [-2.018, 1.999, 17.057], [-6.027, 4.002, 19.128], [-1.503, 5.52, 19.095], [-1.006, 3.016, 19.14], [-0.514, 0.486, 19.106], [-4.021, 6.008, 19.135], [-3.514, 3.504, 19.107], [0.991, 4.987, 19.14], [1.488, 2.482, 19.095], [0.493, 1.49, 21.284], [-3.018, 7.01, 21.287], [-2.515, 4.505, 21.291], [-2.015, 1.994, 21.27], [2.5, 3.496, 21.29], [-5.025, 5.003, 21.288], [-4.522, 2.498, 21.283], [-0.008, 4.0, 21.307], [-1.014, 2.979, 23.436], [-0.517, 0.474, 23.475], [-4.019, 6.007, 23.448], [-3.509, 3.512, 23.476], [1.002, 5.021, 23.436], [1.493, 2.491, 23.464], [-6.026, 4.0, 23.44], [-1.506, 5.509, 23.465]]}, "structure_relaxed_in_r2scan": {"lattice_angstrom": [[4.013, 4.013, 0.0], [-8.027, 4.013, 0.0], [-0.017, -2.022, 41.105]], "species": ["Ga", "Ga", "Ga", "Ga", "Ru", "Ru", "Ru", "Ru", "Ga", "Ga", "Ga", "Ga", "Ge", "Ge", "Ge", "Ge", "Ge", "Ge", "Ge", "Ge", "Ge", "Ge", "Ge", "Ge", "Ge", "Ge", "Ge", "Ge", "Ge", "Ge", "Ge", "Ge", "Ge", "Ge", "Ge", "Ge", "Ge", "Ge", "Ge", "Ge", "Ge", "Ge", "Ge", "Ge", "Ge", "Ge", "Ge", "Ge", "Ge", "Ge", "Ge", "Ge", "Ge", "Ge", "Ge", "Ge", "Ge", "Ge", "Ge", "Ge", "Ge", "Ge", "Ge", "Ge", "Ge", "Ge", "Ga", "Ga", "Ga", "Ga", "Ru", "Ru", "Ru", "Ru", "Ga", "Ga", "Ga", "Ga", "Ru", "Ga", "Ru", "Ga", "Ru", "Ga", "Ru", "Ga", "Ru", "Ga", "Ru", "Ga", "Ru", "Ga", "Ru", "Ga", "Ru", "Ga", "Ru", "Ga", "Ru", "Ga", "Ru", "Ga"], "cartesian_positions_angstrom": [[0.01, 6.023, -15.619], [3.011, 3.047, -15.514], [-7.005, 4.984, -15.512], [-1.996, 4.016, -15.427], [0.496, 3.449, -15.463], [-4.49, 4.583, -15.461], [-2.434, 6.531, -15.386], [-1.559, 1.5, -15.383], [-3.71, 5.799, -13.434], [-0.285, 2.236, -13.433], [1.072, 4.714, -13.431], [-5.067, 3.315, -13.431], [0.006, 6.021, -11.536], [-4.035, 6.732, -11.216], [0.032, 1.303, -11.215], [-1.972, 6.026, -9.998], [-2.031, 2.005, -9.997], [2.013, 2.009, -9.911], [-2.003, 4.016, -8.554], [-5.909, 3.998, -8.515], [1.904, 4.033, -8.515], [4.017, 4.015, -7.179], [-3.965, 4.011, -7.065], [-0.042, 4.019, -7.066], [-4.008, 6.046, -5.692], [-0.004, 1.983, -5.692], [0.001, 6.021, -5.658], [-2.007, 2.007, -4.257], [-2.007, 6.02, -4.257], [-6.02, 6.02, -4.257], [-2.007, 4.013, -2.838], [-6.02, 4.013, -2.838], [2.007, 4.013, -2.838], [0.0, 0.0, -1.419], [0.0, 4.013, -1.419], [-4.013, 4.013, -1.419], [0.0, 2.007, 0.0], [0.0, 6.02, 0.0], [-4.013, 6.02, 0.0], [-2.007, 6.02, 1.419], [2.007, 2.007, 1.419], [-2.007, 2.007, 1.419], [-6.02, 4.013, 2.838], [2.007, 4.013, 2.838], [-2.007, 4.013, 2.838], [0.0, 4.013, 4.257], [-4.013, 4.013, 4.257], [-8.027, 4.013, 4.257], [-0.009, 6.03, 5.675], [-4.015, 6.02, 5.696], [0.005, 1.996, 5.675], [-2.01, 2.005, 7.075], [-2.002, 6.044, 7.123], [-6.03, 5.992, 7.123], [-1.964, 4.004, 8.491], [1.954, 4.018, 8.492], [-6.024, 4.011, 8.611], [3.899, 4.027, 9.944], [-3.909, 3.992, 9.944], [-0.005, 4.01, 9.984], [-4.019, 6.016, 11.342], [-0.037, 1.998, 11.428], [-3.99, 2.007, 11.428], [-6.0, 5.308, 12.647], [-2.04, 6.723, 12.648], [-2.014, 2.0, 12.969], [-0.953, 0.691, 14.866], [-3.078, 3.304, 14.867], [1.703, 2.223, 14.869], [-1.722, 5.788, 14.869], [0.428, 1.487, 16.821], [-4.46, 2.506, 16.823], [2.483, 3.438, 16.899], [-2.502, 4.571, 16.897], [-0.009, 4.004, 16.866], [-3.028, 7.048, 16.953], [-5.017, 4.972, 16.952], [-2.016, 1.997, 17.058], [-6.028, 4.002, 19.124], [-1.503, 5.524, 19.078], [-1.0, 3.021, 19.141], [-0.517, 0.486, 19.084], [-4.022, 6.009, 19.144], [-3.513, 3.505, 19.084], [0.983, 4.984, 19.142], [1.486, 2.481, 19.077], [0.493, 1.494, 21.262], [-3.018, 7.012, 21.272], [-2.516, 4.502, 21.282], [-2.015, 1.995, 21.248], [2.5, 3.501, 21.283], [-5.024, 5.005, 21.273], [-4.522, 2.496, 21.263], [-0.008, 4.002, 21.298], [-1.023, 2.975, 23.404], [-0.52, 0.473, 23.467], [-4.02, 6.008, 23.421], [-3.509, 3.516, 23.467], [1.007, 5.026, 23.404], [1.491, 2.492, 23.462], [-6.028, 4.001, 23.401], [-1.506, 5.51, 23.461]]}}, {"contact_face": "(110)", "contact_strains_percent": [5.8, -0.2], "area_angstrom2": 80.5, "formula": "Ga42Ge69Ru43", "electron_barrier_eV": 0.51, "hole_barrier_eV": 0.14, "interface_energy_J_per_m2": 0.94, "rough_electron_barriers_at_the_semiconductors_upper_and_lower_faces_from_the_field_in_its_middle_eV": [0.58, 0.44], "depth_of_the_deepest_atom_whose_bonding_differs_from_the_bulks_angstrom": 4.4, "k_mesh": [4, 4, 1], "largest_force_eV_per_angstrom": 0.088, "relaxation_settled": true, "thickest_mixed_layer_angstrom": 0.0, "contact_atoms": 85, "contact_atoms_over_3.6_angstrom_from_the_semiconductors": 60, "structure_from_the_learned_potential": {"lattice_angstrom": [[4.013, 8.027, 0.0], [-8.027, 4.013, 0.0], [1.988, 2.91, 34.686]], "species": ["Ga", "Ga", "Ru", "Ru", "Ru", "Ru", "Ga", "Ga", "Ga", "Ga", "Ru", "Ru", "Ga", "Ga", "Ga", "Ga", "Ru", "Ga", "Ru", "Ru", "Ga", "Ru", "Ru", "Ru", "Ru", "Ge", "Ge", "Ge", "Ge", "Ge", "Ge", "Ge", "Ge", "Ge", "Ge", "Ge", "Ge", "Ge", "Ge", "Ge", "Ge", "Ge", "Ge", "Ge", "Ge", "Ge", "Ge", "Ge", "Ge", "Ge", "Ge", "Ge", "Ge", "Ge", "Ge", "Ge", "Ge", "Ge", "Ge", "Ge", "Ge", "Ge", "Ge", "Ge", "Ge", "Ge", "Ge", "Ge", "Ge", "Ge", "Ge", "Ge", "Ge", "Ge", "Ge", "Ge", "Ge", "Ge", "Ge", "Ge", "Ge", "Ge", "Ge", "Ge", "Ge", "Ge", "Ge", "Ge", "Ge", "Ge", "Ge", "Ge", "Ge", "Ge", "Ru", "Ru", "Ru", "Ru", "Ga", "Ru", "Ga", "Ru", "Ga", "Ga", "Ga", "Ga", "Ru", "Ga", "Ru", "Ru", "Ru", "Ga", "Ru", "Ga", "Ru", "Ga", "Ga", "Ga", "Ru", "Ga", "Ru", "Ga", "Ru", "Ga", "Ru", "Ga", "Ru", "Ga", "Ru", "Ga", "Ru", "Ga", "Ru", "Ga", "Ru", "Ga", "Ru", "Ga", "Ru", "Ga", "Ru", "Ga", "Ru", "Ga", "Ru", "Ga", "Ru", "Ga", "Ru", "Ga", "Ru", "Ga", "Ru", "Ga"], "cartesian_positions_angstrom": [[-6.957, 3.853, -13.235], [-4.937, 7.91, -13.212], [-4.613, 5.213, -13.262], [0.727, 2.564, -13.269], [2.746, 6.51, -13.208], [-2.596, 9.26, -13.199], [-2.266, 6.522, -13.104], [0.358, 5.211, -13.105], [-1.614, 1.225, -13.094], [-4.256, 2.546, -13.08], [-1.944, 3.876, -13.102], [0.074, 7.883, -13.054], [-5.985, 5.866, -11.281], [-1.397, 8.576, -11.175], [1.532, 7.137, -11.172], [-3.44, 4.618, -11.126], [-0.23, 0.509, -11.106], [-0.444, 3.162, -11.103], [-3.674, 7.246, -11.047], [1.75, 4.479, -11.021], [-3.94, 9.906, -11.068], [-5.666, 3.301, -10.996], [-1.16, 5.635, -10.658], [-2.71, 2.158, -10.645], [0.098, 7.866, -9.213], [-0.642, 10.21, -9.156], [-5.342, 7.253, -9.095], [0.748, 5.45, -9.073], [2.466, 8.609, -9.079], [-2.306, 7.178, -9.032], [-2.005, 3.939, -8.848], [-6.071, 4.607, -8.825], [-4.018, 4.027, -7.271], [0.07, 0.121, -7.246], [-3.894, 7.865, -7.174], [-0.083, 4.036, -7.175], [0.025, 8.005, -6.892], [0.01, 10.112, -5.677], [-4.007, 5.955, -5.674], [-4.0, 10.038, -5.825], [0.024, 2.036, -5.713], [-0.04, 5.946, -5.624], [2.007, 6.02, -4.257], [-2.007, 2.007, -4.257], [-2.007, 6.02, -4.257], [-2.007, 10.033, -4.257], [-6.02, 6.02, -4.257], [2.007, 8.027, -2.838], [-2.007, 4.013, -2.838], [-2.007, 8.027, -2.838], [-6.02, 4.013, -2.838], [-6.02, 8.027, -2.838], [-4.013, 8.027, -1.419], [0.0, 0.0, -1.419], [0.0, 4.013, -1.419], [0.0, 8.027, -1.419], [-4.013, 4.013, -1.419], [-4.013, 10.033, 0.0], [0.0, 2.007, 0.0], [0.0, 6.02, 0.0], [0.0, 10.033, 0.0], [-4.013, 6.02, 0.0], [-2.007, 6.02, 1.419], [-2.007, 10.033, 1.419], [-6.02, 6.02, 1.419], [2.007, 6.02, 1.419], [-2.007, 2.007, 1.419], [-2.007, 8.027, 2.838], [-6.02, 4.013, 2.838], [-6.02, 8.027, 2.838], [2.007, 8.027, 2.838], [-2.007, 4.013, 2.838], [0.0, 4.013, 4.257], [0.0, 8.027, 4.257], [-4.013, 4.013, 4.257], [-4.013, 8.027, 4.257], [0.0, 0.0, 4.257], [0.028, 6.058, 5.675], [0.06, 10.04, 5.775], [-4.052, 5.98, 5.638], [-4.122, 10.052, 5.75], [0.008, 1.982, 5.707], [-2.053, 10.778, 6.928], [-2.022, 5.739, 6.921], [-5.994, 5.344, 6.997], [-1.91, 1.812, 7.238], [1.866, 6.088, 7.306], [-1.466, 3.864, 8.455], [0.901, 4.398, 8.915], [2.239, 7.998, 8.949], [-0.593, 8.814, 9.215], [-2.093, 6.563, 9.171], [-5.342, 6.29, 9.18], [-2.786, 10.712, 9.228], [-1.051, 4.754, 10.741], [3.734, 7.457, 10.873], [-3.712, 6.191, 10.926], [1.087, 8.727, 11.033], [-3.302, 3.463, 11.066], [1.659, 3.477, 11.02], [-0.622, 2.104, 11.117], [-1.528, 10.156, 11.148], [1.389, 6.115, 11.164], [-3.998, 8.784, 11.172], [-5.995, 4.735, 11.218], [-1.26, 7.497, 11.35], [-1.971, 2.778, 13.162], [-2.3, 5.441, 13.125], [2.723, 5.456, 13.218], [-4.594, 4.161, 13.219], [0.7, 1.435, 13.209], [0.336, 4.1, 13.158], [0.052, 6.71, 13.238], [2.409, 8.115, 13.193], [-2.666, 8.129, 13.254], [-2.984, 10.807, 13.205], [-4.977, 6.796, 13.189], [-0.239, 9.457, 13.247], [1.708, 3.439, 15.273], [-3.981, 8.808, 15.317], [3.733, 7.461, 15.292], [-5.968, 4.786, 15.279], [-0.974, 4.772, 15.262], [1.396, 6.107, 15.308], [1.063, 8.775, 15.282], [-0.64, 2.113, 15.276], [-3.622, 6.13, 15.281], [-1.285, 7.46, 15.289], [-1.615, 10.147, 15.28], [-3.283, 3.436, 15.283], [0.714, 1.445, 17.349], [-4.969, 6.792, 17.361], [2.71, 5.447, 17.372], [-2.958, 10.803, 17.372], [-1.96, 2.769, 17.365], [0.359, 4.12, 17.361], [0.042, 6.786, 17.364], [2.382, 8.129, 17.376], [-4.624, 4.116, 17.35], [-2.276, 5.441, 17.362], [-2.614, 8.128, 17.361], [-0.273, 9.461, 17.364], [3.719, 7.47, 19.432], [-5.966, 4.782, 19.401], [1.698, 3.441, 19.435], [-3.963, 8.796, 19.394], [1.061, 8.816, 19.488], [-0.632, 2.112, 19.452], [-0.969, 4.754, 19.5], [1.339, 6.139, 19.434], [-1.601, 10.137, 19.438], [-3.28, 3.437, 19.454], [-3.609, 6.108, 19.422], [-1.253, 7.439, 19.436]]}, "structure_relaxed_in_r2scan": {"lattice_angstrom": [[4.013, 8.027, 0.0], [-8.027, 4.013, 0.0], [2.0, 2.902, 34.668]], "species": ["Ga", "Ga", "Ru", "Ru", "Ru", "Ru", "Ga", "Ga", "Ga", "Ga", "Ru", "Ru", "Ga", "Ga", "Ga", "Ga", "Ru", "Ga", "Ru", "Ru", "Ga", "Ru", "Ru", "Ru", "Ru", "Ge", "Ge", "Ge", "Ge", "Ge", "Ge", "Ge", "Ge", "Ge", "Ge", "Ge", "Ge", "Ge", "Ge", "Ge", "Ge", "Ge", "Ge", "Ge", "Ge", "Ge", "Ge", "Ge", "Ge", "Ge", "Ge", "Ge", "Ge", "Ge", "Ge", "Ge", "Ge", "Ge", "Ge", "Ge", "Ge", "Ge", "Ge", "Ge", "Ge", "Ge", "Ge", "Ge", "Ge", "Ge", "Ge", "Ge", "Ge", "Ge", "Ge", "Ge", "Ge", "Ge", "Ge", "Ge", "Ge", "Ge", "Ge", "Ge", "Ge", "Ge", "Ge", "Ge", "Ge", "Ge", "Ge", "Ge", "Ge", "Ge", "Ru", "Ru", "Ru", "Ru", "Ga", "Ru", "Ga", "Ru", "Ga", "Ga", "Ga", "Ga", "Ru", "Ga", "Ru", "Ru", "Ru", "Ga", "Ru", "Ga", "Ru", "Ga", "Ga", "Ga", "Ru", "Ga", "Ru", "Ga", "Ru", "Ga", "Ru", "Ga", "Ru", "Ga", "Ru", "Ga", "Ru", "Ga", "Ru", "Ga", "Ru", "Ga", "Ru", "Ga", "Ru", "Ga", "Ru", "Ga", "Ru", "Ga", "Ru", "Ga", "Ru", "Ga", "Ru", "Ga", "Ru", "Ga", "Ru", "Ga"], "cartesian_positions_angstrom": [[-6.97, 3.859, -13.245], [-4.936, 7.904, -13.192], [-4.607, 5.204, -13.252], [0.723, 2.582, -13.248], [2.729, 6.496, -13.197], [-2.591, 9.256, -13.204], [-2.262, 6.527, -13.091], [0.367, 5.218, -13.09], [-1.607, 1.213, -13.089], [-4.274, 2.546, -13.074], [-1.948, 3.864, -13.065], [0.09, 7.893, -13.026], [-5.981, 5.869, -11.266], [-1.427, 8.598, -11.173], [1.564, 7.116, -11.132], [-3.458, 4.625, -11.122], [-0.221, 0.51, -11.1], [-0.444, 3.152, -11.094], [-3.672, 7.249, -11.041], [1.742, 4.482, -11.021], [-3.944, 9.898, -11.063], [-5.702, 3.309, -11.023], [-1.17, 5.613, -10.593], [-2.728, 2.188, -10.599], [0.07, 7.894, -9.259], [-0.696, 10.24, -9.156], [-5.304, 7.256, -9.121], [0.769, 5.454, -9.056], [2.453, 8.61, -9.076], [-2.313, 7.235, -9.027], [-2.01, 3.938, -8.858], [-6.047, 4.595, -8.801], [-3.975, 4.028, -7.239], [0.06, 0.104, -7.246], [-3.91, 7.881, -7.157], [-0.117, 4.062, -7.15], [0.04, 7.996, -6.93], [0.017, 10.094, -5.672], [-4.012, 5.966, -5.66], [-4.008, 10.038, -5.806], [0.029, 2.03, -5.709], [-0.041, 5.961, -5.612], [2.007, 6.02, -4.257], [-2.007, 2.007, -4.257], [-2.007, 6.02, -4.257], [-2.007, 10.033, -4.257], [-6.02, 6.02, -4.257], [2.007, 8.027, -2.838], [-2.007, 4.013, -2.838], [-2.007, 8.027, -2.838], [-6.02, 4.013, -2.838], [-6.02, 8.027, -2.838], [-4.013, 8.027, -1.419], [0.0, 0.0, -1.419], [0.0, 4.013, -1.419], [0.0, 8.027, -1.419], [-4.013, 4.013, -1.419], [-4.013, 10.033, 0.0], [0.0, 2.007, 0.0], [0.0, 6.02, 0.0], [0.0, 10.033, 0.0], [-4.013, 6.02, 0.0], [-2.007, 6.02, 1.419], [-2.007, 10.033, 1.419], [-6.02, 6.02, 1.419], [2.007, 6.02, 1.419], [-2.007, 2.007, 1.419], [-2.007, 8.027, 2.838], [-6.02, 4.013, 2.838], [-6.02, 8.027, 2.838], [2.007, 8.027, 2.838], [-2.007, 4.013, 2.838], [0.0, 4.013, 4.257], [0.0, 8.027, 4.257], [-4.013, 4.013, 4.257], [-4.013, 8.027, 4.257], [0.0, 0.0, 4.257], [0.037, 6.058, 5.68], [0.052, 10.049, 5.755], [-4.057, 5.988, 5.632], [-4.123, 10.048, 5.742], [-0.003, 1.984, 5.689], [-2.049, 10.776, 6.897], [-2.029, 5.757, 6.919], [-6.011, 5.353, 6.97], [-1.919, 1.813, 7.22], [1.882, 6.114, 7.317], [-1.453, 3.866, 8.418], [0.899, 4.378, 8.862], [2.265, 8.011, 8.944], [-0.584, 8.811, 9.196], [-2.142, 6.553, 9.191], [-5.414, 6.272, 9.19], [-2.691, 10.721, 9.228], [-1.12, 4.722, 10.726], [3.775, 7.436, 10.85], [-3.801, 6.172, 10.929], [1.128, 8.715, 11.029], [-3.32, 3.463, 11.032], [1.63, 3.555, 11.03], [-0.59, 2.098, 11.069], [-1.503, 10.161, 11.19], [1.384, 6.127, 11.1], [-3.977, 8.774, 11.131], [-5.987, 4.696, 11.196], [-1.208, 7.481, 11.319], [-1.967, 2.746, 13.128], [-2.272, 5.432, 13.069], [2.747, 5.487, 13.183], [-4.542, 4.216, 13.21], [0.703, 1.407, 13.179], [0.319, 4.082, 13.126], [0.071, 6.67, 13.222], [2.435, 8.105, 13.154], [-2.657, 8.093, 13.216], [-2.983, 10.798, 13.174], [-4.985, 6.826, 13.153], [-0.209, 9.446, 13.224], [1.707, 3.426, 15.231], [-3.975, 8.808, 15.292], [3.754, 7.472, 15.271], [-5.958, 4.781, 15.263], [-0.969, 4.769, 15.228], [1.419, 6.09, 15.294], [1.068, 8.735, 15.259], [-0.637, 2.105, 15.255], [-3.598, 6.148, 15.238], [-1.27, 7.452, 15.272], [-1.61, 10.136, 15.237], [-3.265, 3.414, 15.265], [0.727, 1.452, 17.341], [-4.954, 6.781, 17.318], [2.714, 5.422, 17.36], [-2.946, 10.797, 17.343], [-1.961, 2.744, 17.347], [0.353, 4.115, 17.336], [0.053, 6.772, 17.361], [2.393, 8.11, 17.361], [-4.614, 4.106, 17.332], [-2.266, 5.434, 17.334], [-2.597, 8.144, 17.344], [-0.263, 9.446, 17.339], [3.737, 7.44, 19.415], [-5.958, 4.773, 19.386], [1.711, 3.432, 19.409], [-3.956, 8.783, 19.386], [1.073, 8.809, 19.49], [-0.625, 2.094, 19.445], [-0.98, 4.716, 19.494], [1.338, 6.122, 19.428], [-1.595, 10.12, 19.428], [-3.271, 3.422, 19.442], [-3.597, 6.123, 19.39], [-1.239, 7.423, 19.423]]}}], "notes_on_the_results": {"notes": ["at hole barriers under 0.02 eV the Fermi level is inside r²SCAN's own valence band, whose holes may hold the barrier up", "the search could add or remove atoms at the chemical potentials given, as if from a reservoir, and the interface energy includes what that gained; had the two crystals been their only source, with pure elements left over, the same cells would give 0.96 J/m², or less if those elements reacted in turn"]}, "run_times": ["structure search with the learned potential PET-MAD, 6 runs (102 to 203 atoms): 517 to 963 s each on 16 vCPUs (AMD EPYC).", "r²SCAN relaxation in our DFT code, 3 runs (102 to 161 atoms): 213 to 402 s each on 16 vCPUs (AMD EPYC).", "r²SCAN single point in our DFT code (161 atoms): 908 s on 60 vCPUs (AMD EPYC).", "r²SCAN relaxation in our DFT code (203 atoms): 271 s on 60 vCPUs (Intel Xeon).", "r²SCAN single point in our DFT code, 2 runs (154 to 203 atoms): 156 to 213 s each on 60 vCPUs (AMD EPYC).", "r²SCAN single point in our DFT code (102 atoms): 341 s on 16 vCPUs (AMD EPYC)."]}